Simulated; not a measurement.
{"formula": "Pd2Zn", "space_group": "P2/m", "property": "plasma frequency and Fermi velocity", "method": {"name": "r²SCAN", "program": "The DFT code and BoltzTraP2 26.3.1", "known_error": "In our tests on 28 metals, its plasma frequencies missed the measured ones by 13% in the median and were mostly too high, most of all in the magnets Fe and FeSn, at 1.7 and 2.6 times the measured."}, "notes": ["BoltzTraP2 interpolated the bands from 668 irreducible k-points. The sums over the Fermi surface are at 300 K, without spin–orbit coupling. The plasma frequency is Drude's, unscreened. All electrons are taken to have one mean free path λ, which isn't calculated. Correlations that make electrons heavier are left out."], "caution": "The crystal's structure or ground state is in some doubt; see the notes after the results.", "values": {"plasma_frequency_eV": 5.4, "rms_fermi_velocity_1e5_m_per_s": 6.75, "resistivity_times_mean_free_path_1e-16_ohm_m2": 12.0, "lowest_plasma_frequency_eV": 4.54, "highest_plasma_frequency_eV": 6.16, "resistivity_times_mean_free_path_along_best_axis_1e-16_ohm_m2": 8.66, "resistivity_times_mean_free_path_along_worst_axis_1e-16_ohm_m2": 17.6}, "structure": {"cell": {"a": 4.539, "b": 2.867, "c": 6.667, "beta": 98.83}, "sites": [["Pd", "1a", 0, 0, 0], ["Pd", "1e", 0.5, 0.5, 0], ["Pd", "2m", 0.2845, 0, 0.6456], ["Zn", "2n", 0.2068, 0.5, 0.3184]], "relaxed_in": "r²SCAN", "starting_structure": "a calculated one from the Open Quantum Materials Database"}, "ground_state": {"method": "r²SCAN", "program": "dft", "energy_above_hull_meV_per_atom": 27, "magnetic_order": "none"}, "notes_on_the_results": {"notes": ["The plasma frequency is 6.16 eV along b, 5.38 at 16° from [101] and 4.54 at 5° from [10−1], with a root mean square of 5.40. On their own k-mesh, these sums have 0.35 states per eV and atom at the Fermi level.", "The resistivity times λ is 8.66 × 10⁻¹⁶ Ω m² along b, 13.0 at 21° from [101] and 17.6 along [10−1], with a harmonic mean of 12.0.", "The remaining notes are on the crystal's structure and ground state.", "The crystal lies 27 meV per atom above another structure of this formula, one from the Materials Project in space group Pnma."]}, "run_times": {"this_property": ["r²SCAN single point with band energies (6 atoms, 490 k-points, bands at 246 k-points): 29 s on 4 vCPUs (Intel Xeon).", "r²SCAN single point with band energies, 2 runs (6 atoms, 490 k-points): 11 s (bands at 668 k-points) and 17 s (bands at 320 k-points) on 16 vCPUs (Intel Xeon).", "BoltzTraP2, band interpolation and Boltzmann transport, 2 runs (6 atoms, 7 bands): 13 s (246 irreducible k-points) and 13 s (668 irreducible k-points) on 4 vCPUs (AMD EPYC).", "Together these used 11 vCPU-minutes."]}}